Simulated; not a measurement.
{"film": "amorphous In–Ga–Zn oxide (In:Ga:Zn = 5:1:6)", "defect": "an oxygen vacancy", "method": "Plane-wave PAW DFT in VASP 6.6.1, with the potentials In_d, Ga_d_GW, Zn, O and H, at 450 eV, in a periodic amorphous cell of about 72 metal atoms, made self-consistent at the one k-point (¼, ¼, ¼). Each run begins with a rough one in PBEsol, which in a charged cell gives a BRMIX warning, as it starts from neutral atoms. Every run is a single point at a structure that r²SCAN relaxed in our DFT code, in a cell that a learned potential had quenched. A defect's structure is a minimum from a search about one site. It needn't be the lowest there, nor its charge the stable one. The cell has one defect for about 100 O, and a uniform background cancels any charge. Its O are matched to the perfect film's by the least movement, which also names any vacant site, and a distance from the defect is from the nearest of that site and its H. r²SCAN and LAK are meta-GGAs, and HSE06 is a screened hybrid. A shift is a core electron's binding energy, as XPS sees it, less its element's mean in the perfect cell. An initial-state shift has no hole, and is that of the depth of r²SCAN's 1s level, for the metals too. A shift with the hole comes from the cost in total energy of taking an electron from one atom's O 1s, In 3d, Ga 2p or Zn 2p shell and out of the cell, while the valence electrons relax, without spin, and the atoms and the other core electrons are held. That cost less the 1s level's depth is set against its mean over eight O, or two atoms of that metal, drawn at random from the perfect cell, and the difference is added to the initial-state shift. A defect's cell is aligned with the perfect one on the levels of the half of the atoms that lie furthest from the defect. The atoms described are any hydroxyl's O, the nearest metal to any H on metal and, where electrons are trapped, the nearby metal or pair of metals whose spheres gain most s electrons in r²SCAN. Beside an H, those must also match the metals that hold the electrons in our DFT code. If that leaves no O or no metal, the most changed one is added, which is that within 4 Å whose 1s level the defect moves most, up or down. In, Ga and Zn count as bonded to O within 2.65, 2.35 and 2.5 Å, and to H within 2.45, 2.2 and 2.25, and H to O within 1.3.", "film's_making": "The film is modelled by 7 cubic, periodic and stoichiometric cells of 162 atoms, with no surface and no hydrogen of their own. A learned potential cooled each from a melt, at 10 K/ps from 1,900 to 700 K, at no pressure. 1 more of this film's cells was dropped for beginning to crystallise. r²SCAN relaxed the cells to zero pressure, though a cube keeps a shear stress of about 1 GPa, and aged them: it put a vacancy (neutral, and +2) or a proton at each O, or a hydride beside each metal atom, relaxed, undid that and relaxed again, and kept any form that was over 0.04 eV lower with no O–O or metal–metal bond. A wider search can still find lower ones. A sputtered or ALD film isn't made so, and its structure may differ.", "known_errors": "An initial-state shift can have the wrong sign beside a defect: in our first 450 or so defects, r²SCAN's hole added 0.4 to 1.0 eV at a hydroxyl, and took 0.3 to 1.0 eV from a metal with trapped electrons, 0.2 ± 0.1 from a hydride's metal and 0.1 ± 0.2 from an O beside a vacancy. Beside a charged defect that was alone, with no free carriers, the shifts would be roughly 0.2 eV higher for each positive charge and lower for each negative one, which can be 100% of them, and that isn't added. The few drawn atoms leave the zero of the shifts with a hole unsure by about 0.04 eV, or 8% of a shift of 0.5 eV. In five defects' cells, a cutoff of 600 eV or four k-points moved r²SCAN's shifts by at most 0.01 eV, or 2% of their mean size. Between gases, such shifts were within about 5% of those of PySCF with all electrons, though each metal had only two or three gases. No larger cell was tried, and no second code has repeated a film.", "lab_check": "Against hydroxyls' measured O 1s shifts in eight crystalline hydroxides and oxyhydroxides, r²SCAN's were 14% (0.16 eV) off on average, mostly too small, which passes our bar of 25%. LAK's and HSE06's were 12% off. In amorphous InGaZnO₄, ZnGa₂O₄ and ZnAl₂O₄, seven separations of O 1s from a metal's line, less the same in that metal's own oxide, were 92% (0.23 eV) off in r²SCAN, which misses that bar, though the sources themselves scatter by 0.1 to 0.3 eV. The shifts of metal–metal bonds in GaSe and InSe had the right sign and were 33% too small, but are too few for a test. No shift at a vacancy or a hydride was checked.", "series": "XPS shifts: oxygen vacancies in amorphous In–Ga–Zn oxide (In:Ga:Zn = 5:1:6)", "cell": {"name": "cell 6, site 82", "atoms_with_no_defect": "In30 Ga6 Zn36 O90", "side_Å": 12.75, "film's_density_g/cm³": 6.14}, "charge": "+2", "metals_about_the_vacant_site_in_the_perfect_film": "InZn3", "atoms_within_4_Å_of_the_defect_or_described_below,_by_their_numbers_in_this_cell,_xyz_in_Å": "the vacant site: 0.00 0.00 0.00; O 114: -0.83 1.75 0.74; Zn 54: -0.34 0.51 2.15; In 26: -1.68 1.21 -1.00; Zn 40: 2.20 0.24 -0.75; O 98: -0.59 -1.44 2.14; Zn 44: -0.22 -2.77 0.76; O 80: 1.94 -0.36 -2.52; O 130: -3.19 -0.33 -0.21; O 155: 1.42 1.25 2.67; O 156: 2.59 2.05 -0.44; O 74: -1.94 0.17 -2.74; O 133: 3.25 -0.86 0.29; O 83: -0.07 2.12 -2.66; O 138: -1.84 -3.06 -0.07; Zn 64: 2.63 2.19 1.43; In 11: -2.91 -1.87 1.35; In 29: 0.10 0.21 -3.74; Zn 67: 1.44 3.04 -1.75; Ga 30: 2.90 -2.36 1.21; O 145: 1.45 -3.50 1.05; Zn 41: -2.36 2.92 1.18", "about_this_form": ["The film doesn't go back once this defect is undone, so its changes include a lasting rearrangement."], "atoms": [{"line": "O 1s of atom 145", "is": "the most changed O within 4 Å", "neighbours_(and_how_many_O_each_metal_has)": "Zn at 1.85 Å (3 O), Ga at 1.85 Å (4 O), Zn at 2.00 Å (4 O), Zn at 2.40 Å (4 O)", "from_the_defect_Å": 3.93, "in_the_perfect_film": "Ga at 1.81 Å (4 O), Zn at 1.89 Å (4 O), Zn at 1.94 Å (4 O)", "moved_from_there_Å": 0.57, "initial-state_shift_in_r²SCAN_eV": 0.73, "of_which_the_change_from_the_perfect_film_eV": 0.89, "shift_with_the_hole_eV": {"r²SCAN": 0.88, "LAK": 0.87, "HSE06": 0.9}}, {"line": "Zn 2p of atom 40", "is": "the most changed metal within 4 Å", "neighbours": "O at 1.84, 1.88 and 1.89 Å; nearest metal Zn at 2.94 Å", "from_the_defect_Å": 2.34, "in_the_perfect_film": "O at 1.91, 1.97, 1.98 and 1.98 Å; nearest metal Zn at 2.91 Å", "moved_from_there_Å": 0.36, "initial-state_shift_in_r²SCAN_eV": 1.02, "of_which_the_change_from_the_perfect_film_eV": 1.06, "shift_with_the_hole_eV": {"r²SCAN": 0.94, "LAK": 0.94, "HSE06": 1.01}}], "other_atoms_within_4_Å": {"columns": "the atom (and its neighbours), its distance from the defect in Å, its initial-state shift in r²SCAN, and the change in that from the perfect film, in eV", "rows": ["O 114 (InZn2) 2.08 0.03 0.44", "Zn 54 (4 O) 2.24 -0.40 -0.40", "In 26 (5 O) 2.31 0.45 -0.09", "O 98 (In2Zn2) 2.64 0.36 0.42", "Zn 44 (3 O, was 4 O) 2.88 0.99 0.86", "O 80 (In2GaZn) 3.20 0.90 0.39", "O 130 (In3Zn) 3.21 0.33 0.07", "O 155 (InZn3) 3.27 0.11 0.19", "O 156 (Zn4) 3.33 0.63 0.54", "O 74 (In4) 3.36 0.66 0.24", "O 133 (GaZn2) 3.37 0.20 0.49", "O 83 (In2Zn2) 3.40 0.60 0.13", "O 138 (In2Zn) 3.57 0.30 0.35", "Zn 64 (4 O) 3.71 0.07 0.12", "In 11 (6 O) 3.72 0.19 0.17", "In 29 (6 O) 3.74 0.31 0.15", "Zn 67 (4 O) 3.79 0.22 0.23", "Ga 30 (4 O) 3.93 0.20 0.43", "Zn 41 (4 O) 3.94 0.32 0.24"]}, "initial-state_shifts_in_r²SCAN_of_the_cell's_89_O": {"mean_change_from_the_perfect_film_of_the_11_within_4_Å_eV": 0.38, "greatest_eV": {"here": 0.9, "at_the_same_sites_in_the_perfect_film": 0.93}, "number_over_+0.8_eV": {"here": 2, "at_the_same_sites_in_the_perfect_film": 1}}, "rough_addition_to_the_shifts_beside_the_defect_if_it_were_alone,_with_no_background_or_free_carriers,_as_a_point_charge_in_the_film's_calculated_static_permittivity_eV": 0.39, "mean_seconds_for_one_hole_on_16_vCPUs,_with_the_last_two_starting_from_r²SCAN's_orbitals": {"the start in PBEsol": 278, "r²SCAN": 435, "LAK": 596, "HSE06": 3438}, "run_times": ["r²SCAN ground state, with core levels and field gradients, in VASP, 2 runs (161 to 162 atoms): 634 to 731 s each on 16 vCPUs (AMD EPYC, Intel Xeon).", "single points with a core hole in r²SCAN, then LAK, then HSE06, in VASP, 2 runs (161 atoms): 4,663 to 4,831 s each on 16 vCPUs (AMD EPYC).", "LAK ground state, with core levels and field gradients, in VASP (161 atoms): 552 s on 16 vCPUs (AMD EPYC).", "HSE06 ground state, with core levels and field gradients, in VASP (161 atoms): 3,738 s on 16 vCPUs (Intel Xeon)."]}